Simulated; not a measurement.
{"formula": "PbBrF", "space_group": "P4/nmm", "property": "relaxed structure and ground state", "method": {"name": "r²SCAN+rVV10", "program": "dft", "spin_orbit_shift_from": {"band gap": "r²SCAN+rVV10+SOC", "formation energy": "r²SCAN+rVV10+SOC"}, "in_general": "The crystal is relaxed with density functional theory in a plane-wave PAW code, using r²SCAN+rVV10, with spin. That is r²SCAN, a meta-GGA functional, with the nonlocal rVV10 term for dispersion forces. DFT starts from a learned potential's guess (PET-MAD or PET-OMat) where that lies near the starting structure, and from the starting structure too where the guess goes far. A few collinear magnetic orders are tried wherever a moment survives, and the relaxation keeps the starting symmetry unless such an order lowers it. All this is at 0 K, for perfectly ordered crystals, without zero-point energy, spin–orbit coupling or a Hubbard U."}, "values": {"volume_Å3_per_atom": 21.9, "density_g_per_cm3": 7.74, "formation_energy_eV_per_atom": -1.882, "cohesive_energy_eV_per_atom": 3.71, "band_gap_eV": 2.92, "least_direct_gap_eV": 2.92, "formation_energy_with_spin_orbit_eV_per_atom": -1.765, "band_gap_with_spin_orbit_eV": 2.6, "magnetic_order": "none"}, "structure": {"origin_choice": 2, "cell": {"a": 4.17, "c": 7.556}, "sites": [["Pb", "2c", 0.25, 0.25, 0.1918], ["Br", "2c", 0.25, 0.25, 0.6503], ["F", "2a", 0.75, 0.25, 0]], "relaxed_in": "r²SCAN+rVV10", "starting_structure": "a measured one from the Crystallography Open Database", "before_relaxation": {"space_group": "P4/nmm", "origin_choice": 2, "cell": {"a": 4.18, "c": 7.59}, "sites": [["Pb", "2c", 0.25, 0.25, 0.195], ["Br", "2c", 0.25, 0.25, 0.65], ["F", "2a", 0.75, 0.25, 0]]}}, "measured": ["Measured at an unlisted temperature: a = 4.180 Å and c = 7.590 Å (Bannister, Mineralogical Magazine and Journal of the Mineralogical Society, 1935; COD 9011785). Cells that old were often given in kX units, and so may be 0.2% too short. The relaxed volume is 0.9% smaller. In the measured cell, the relaxed fractional coordinates put every atom within 0.03 Å of its measured place."], "notes_on_the_results": {"notes": ["Relaxed PbBrF: space group P4/nmm, 6 atoms in the primitive cell, 21.90 Å³ per atom, 7.74 g/cm³", "Neighbours: Pb has 4 F at 2.54 Å and 5 Br (4 at 3.18 and 1 at 3.46 Å) [1 more Br at 4.09 Å]. Br has 5 Pb (4 at 3.18 and 1 at 3.46 Å). F has 4 Pb at 2.54 Å.", "Formation energy: −1.882 eV per atom, from fcc Pb (space group Fm-3m), solid Br₂ (space group Cmce) and F₂ molecules.", "Magnetism: no moments survive from a start with parallel spins.", "Band gap (r²SCAN+rVV10): 2.92 eV, direct, at Z.", "Band gap in r²SCAN+rVV10, with spin–orbit coupling: 2.60 eV, against 2.92 eV without it. With it the gap is direct, or nearly so.", "In r²SCAN+rVV10 the coupling raises the formation energy by 0.117 eV per atom, to −1.765."]}, "run_times": {"this_calculation": ["r²SCAN+rVV10 single point, 2 runs (6 atoms): 4 s (75 k-points) and 10 s (64 k-points, spin-polarised) on 4 vCPUs (AMD EPYC 9R45).", "r²SCAN+rVV10 relaxation, 2 runs (6 atoms): 5 s (64 k-points, 7 steps) and 7 s (294 k-points, 3 steps) on 4 vCPUs.", "r²SCAN+rVV10 single point with band energies, 3 runs (6 atoms, 64 k-points): from 4 s (bands at 9 k-points) to 16 s (bands at 14 k-points) on 4 vCPUs (AMD EPYC), summing to 25 s.", "r²SCAN+rVV10+SOC single point with band energies, 2 runs (6 atoms, 75 k-points): 8 s (bands at 11 k-points) and 8 s (with a search for the band edges over many further k-points) on 4 vCPUs.", "Together these used 4.5 vCPU-minutes."]}}